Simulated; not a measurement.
{"formula": "Sc2RuRh", "space_group": "Fm-3m", "property": "Mössbauer parameters", "of": {"nucleus": "99Ru"}, "method": {"name": "r²SCAN", "program": "dft", "known_error": "In our tests its isomer shifts missed 11 measured ones by 0.06 mm/s on average, of a range of 1.9."}, "notes": ["The parameters are for atoms at rest. Velocities are for the γ ray of 89.4 keV.", "The isomer shift is against Ru metal, from the density at the nucleus by a straight line that is fitted to the measured shifts of 11 sites. Four of those are complex ions, which we calculated in salts of our own choice."], "values": {"sites": {"Ru": {"isomer_shift_mm_per_s": -0.16, "quadrupole_coupling_mm_per_s": 0}}}, "structure": {"cell": {"a": 6.396}, "sites": [["Sc", "8c", 0.25, 0.25, 0.25], ["Ru", "4a", 0, 0, 0], ["Rh", "4b", 0.5, 0.5, 0.5]], "relaxed_in": "r²SCAN", "starting_structure": "a calculated one from the Materials Project"}, "ground_state": {"method": "r²SCAN", "program": "dft", "energy_above_hull_meV_per_atom": 0, "magnetic_order": "none"}, "notes_on_the_results": {"notes": ["By Löwdin's projections, Ru's d orbitals hold 7.65 electrons. These counts move charge from anions to cations, so they compare only between sites with like neighbours, and to about 0.03 electron."]}, "run_times": {"this_property": ["r²SCAN single point with electric field gradients, 2 runs (4 atoms): 16 s (18×18×18 k-mesh) and 21 s (25×25×25 k-mesh) on 4 vCPUs.", "r²SCAN single point (4 atoms, 15×15×15 k-mesh): 12 s on 4 vCPUs (Intel Xeon).", "Together these used 3.3 vCPU-minutes."]}}